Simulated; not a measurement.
{"formula": "BaCrO4", "space_group": "Pnma", "property": "relaxed structure and ground state", "method": {"name": "PBE+D3", "program": "dft", "in_general": "The crystal is relaxed with density functional theory in a plane-wave PAW code, using PBE+D3, with spin. That is PBE, a GGA functional, with the D3(BJ) correction for dispersion forces. DFT starts from a learned potential's guess (PET-MAD or PET-OMat) where that lies near the starting structure, and from the starting structure too where the guess goes far. A few collinear magnetic orders are tried wherever a moment survives, and the relaxation keeps the starting symmetry unless such an order lowers it. All this is at 0 K, for perfectly ordered crystals, without zero-point energy, spin–orbit coupling or a Hubbard U."}, "values": {"volume_Å3_per_atom": 15.52, "density_g_per_cm3": 4.52, "formation_energy_eV_per_atom": -2.478, "band_gap_eV": 2.87, "least_direct_gap_eV": 2.9, "magnetic_order": "none"}, "structure": {"cell": {"a": 9.074, "b": 5.585, "c": 7.348}, "sites": [["Ba", "4c", 0.1828, 0.25, 0.1563], ["Cr", "4c", 0.0585, 0.25, 0.6921], ["O", "4c", 0.1856, 0.25, 0.5326], ["O", "4c", 0.3909, 0.25, 0.8913], ["O", "8d", 0.0807, 0.0091, 0.8215]], "relaxed_in": "PBE+D3", "starting_structure": "a calculated one from the Materials Project", "before_relaxation": {"space_group": "Pnma", "cell": {"a": 9.153, "b": 5.537, "c": 7.364}, "sites": [["Ba", "4c", 0.1839, 0.25, 0.1549], ["Cr", "4c", 0.0573, 0.25, 0.6943], ["O", "4c", 0.1804, 0.25, 0.5324], ["O", "4c", 0.3895, 0.25, 0.8832], ["O", "8d", 0.0817, 0.0083, 0.8226]]}}, "notes_on_the_results": {"notes": ["Relaxed BaCrO₄: space group Pnma, 24 atoms in the primitive cell, 15.52 Å³ per atom, 4.52 g/cm³", "Neighbours: Ba has 12 O at 2.71 to 3.35 Å. Cr has 4 O (2 at 1.64 and 2 at 1.66 Å) [CrO₄ tetrahedron]. O1 has 1 Cr at 1.64 Å and 3 Ba (1 at 2.77 and 2 at 3.17 Å). O2 has 1 Cr at 1.64 Å and 3 Ba (1 at 2.71 and 2 at 3.35 Å). O3 has 1 Cr at 1.66 Å and 3 Ba (1 at 2.80, 1 at 2.86 and 1 at 2.95 Å). The shortest Ba–Cr distance is 3.59 Å.", "Formation energy: −2.478 eV per atom, from bcc Ba (space group Im-3m), antiferromagnetic bcc Cr (space group Im-3m) and O₂ molecules.", "Magnetism: no moments survive from a start with parallel spins.", "Band gap (PBE+D3): 2.87 eV, indirect, from the zone-boundary point k = (0.5, 0, 0.5) to Γ. The least direct gap is 2.90 eV, at Γ. Here k is in the reciprocal axes of the conventional cell."]}, "run_times": {"this_calculation": ["PBE+D3 single point, 2 runs (24 atoms): 20 s (96 k-points) and 54 s (24 k-points, spin-polarised) on 4 vCPUs (Intel Xeon).", "PBE+D3 relaxation (24 atoms, 24 k-points, 7 steps): 70 s on 4 vCPUs (Intel Xeon).", "PBE+D3 single point with band energies (24 atoms, 24 k-points, bands at 55 k-points): 7 s on 16 vCPUs (AMD EPYC).", "PBE+D3 single point with band energies, 2 runs (24 atoms, 24 k-points): 16 s (bands at 10 k-points) and 27 s (bands at 27 k-points) on 4 vCPUs (Intel Xeon).", "s-dftd3, D3 dispersion energies at several volumes (24 atoms): 1 s on 4 vCPUs (AMD EPYC).", "Together these used 14 vCPU-minutes."]}}